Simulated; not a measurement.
{"formula": "Pb3SnTe4", "space_group": "Pm-3m", "property": "pair of antisites", "of": {"defect": "Pb and Sn on each other's sites", "charge": 0}, "method": {"name": "r²SCAN+rVV10 supercell, relaxed in a fixed cell", "program": "dft", "known_error": "It wasn't checked against measurement; in seven tests a larger cell changed it by up to 0.34 eV, and may change it by more where the two atoms aren't neighbours or leave their sites."}, "notes": ["Two nearby atoms of unlike elements, from among Pb, Sn and Te, were exchanged in a supercell of 64 atoms that repeats every 12.9 Å, and all atoms were relaxed in the fixed cell.", "Only the neutral defect was calculated, though in a crystal with a gap a charged one may cost less.", "An element's sites are numbered in the order in which the structure lists them.", "The values leave out spin–orbit coupling.", "The remaining notes are on the crystal's structure and ground state.", "Without spin–orbit coupling, the gap in r²SCAN+rVV10 of a compound of Pb, Bi or Po can be far wider than the real one, as it is in PbTe and Bi₂Te₃.", "With spin–orbit coupling a gap in r²SCAN+rVV10 is usually too narrow, so it needn't be nearer the real one than the gap without."], "caution": "Some of these results are doubtful; see the notes after them.", "values": {"energy_to_exchange_two_nearby_atoms_eV": -0.02}, "structure": {"cell": {"a": 6.454}, "sites": [["Pb", "3c", 0, 0.5, 0.5], ["Sn", "1a", 0, 0, 0], ["Te", "1b", 0.5, 0.5, 0.5], ["Te", "3d", 0.5, 0, 0]], "relaxed_in": "r²SCAN+rVV10", "starting_structure": "an ordered model of a disordered alloy, made by putting other elements into a structure from the Materials Project or the Crystallography Open Database and relaxing it with the learned potential PET-OMat"}, "ground_state": {"method": "r²SCAN+rVV10", "program": "dft", "energy_above_hull_meV_per_atom": 5, "magnetic_order": "none"}, "notes_on_the_results": {"notes": ["The cheapest pair is Pb–Sn (4.56 Å), whose exchange takes −0.02 eV. Since that is below zero, the crystal is lower with some atoms exchanged than in this order.", "The mean distance to the atoms that were nearest to each site goes from 3.23 to 3.19 Å with Sn on Pb's site (6 Te) and from 3.23 to 3.27 Å with Pb on Sn's site (6 Te).", "The crystal's gap in r²SCAN+rVV10 is 0.20 eV, and the swap leaves no level deep in it, and no free electrons or holes.", "A learned potential (PET-OMat) gave DFT its first guess, and found no other low minimum by pushing the atoms around this pair, leaving aside any in which it goes back. Further pairs were relaxed only with that potential, which puts Sn–Te2 (3.23 Å), Pb–Te2 (3.23 Å), Pb–Te1 (3.23 Å) and Sn–Te1 (5.59 Å) higher, though it can misrank them."]}, "run_times": {"this_property": ["The learned potential PET-OMat, relaxations of a supercell with an antisite pair (64 atoms, 5 defect positions): 37 s on 16 vCPUs (AMD EPYC).", "r²SCAN+rVV10 relaxation in a fixed cell, 2 runs (64 atoms, 4 k-points, 2 steps): 23 to 30 s each on 16 vCPUs (AMD EPYC).", "r²SCAN+rVV10 single point, 3 runs (64 atoms): from 47 s (4 k-points, spin-polarised) to 86 s (3×3×3 k-mesh) on 16 vCPUs (AMD EPYC), summing to 3.0 min.", "r²SCAN+rVV10 single point, 2 runs (8 atoms): 6 s (32 k-points) and 12 s (6×6×6 k-mesh) on 4 vCPUs (AMD EPYC).", "Together these used 73 vCPU-minutes.", "Its runs, timed or not, include those on the perfect crystal."]}}